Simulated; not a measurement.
{"step": "SiI3* → SiI2* + I*", "face": "NiSi(111)", "about": "Part of a network of reactions for the thermal atomic layer deposition of NiSi on itself. The slab was cut from the crystal at rev-vdW-DF2's lattice (a = 5.156, b = 3.364, c = 5.600 Å), and is 8.2 Å thick, with its lowest 57% of atoms held and Ni and Si outermost. In rev-vdW-DF2 it had the lowest surface energy, by only 1 to 3%, of 39 endings of 9 low-index faces that aren't polar, each in its smallest cell, at chemical potentials midway between those of the film's equilibria with its two neighbouring solids. In rev-vdW-DF2's tests of this slab with Cl, CO and an adatom, a finer k-mesh than the energies' moved an energy of adsorption by up to 0.01 eV (0.8%), a wider cell (where the site was the same) by 0.009 eV (0.7%), and more held layers by 0.03 eV (2.3%), where the percentages are of those energies' mean size.", "method": "Plane-wave PAW DFT in our DFT code. rev-vdW-DF2 made the structures and vibrations, from starts that learned potentials proposed, and r²SCAN+rVV10, optB88-vdW and RPBE are single points on those structures. optB88-vdW is close kin to rev-vdW-DF2, so their agreement shows little, and RPBE has no dispersion, so it binds large fragments too weakly. A star marks what is adsorbed. Each fragment is alone in its cell on a clean face, where a film that grows is crowded and rough. Energies are electronic, with no zero-point energy unless they say so. The slab is Ni42Si48, with its lowest 51 atoms held, in a cell of 1.16 nm² by 25 Å, with a dipole correction. Its k-mesh is 2×2 shifted for structures and 3×3 shifted for energies, which are extrapolated from a Gaussian smearing of 0.2 eV. Each energy had a search for lower electronic states. rev-vdW-DF2's also tested for a magnet, and the other methods have spin only where it found one. Wavenumbers are with the slab held still, so by the reduced mass the stretch of a bond to one of its atoms is too low, by up to about half where that atom is much the lighter. Reactants and products are each at their lowest found, and apart, from runs that aren't among those timed here. Atoms count as bonded within 1.22 times the sum of their covalent radii plus 0.1 Å, and hollows of different stacking aren't told apart.", "search": "The learned potential PET-MAD began 18 scans and 40 guesses with the bonds half made, and refined the lowest, which it also tried at 24 other places. Another learned potential climbed from 32 copies of the lowest tops. DFT tried 2 of the lowest paths, and a lower one may exist. Moves between sites and conformers are taken to be faster than the step. One calculator jumped between all these structures, which is the likely cause of any warning on its trajectory's energy.", "known_errors": ["Against 15 barriers of small molecules on Ru, Rh, Ir and NiAl, derived from measurements (three are those of functionals that match molecular beams, one of them RPBE), the mean absolute error was 0.41 eV (46% of the mean size) in rev-vdW-DF2, 0.50 (55%) in r²SCAN+rVV10, 0.35 (39%) in optB88-vdW and 0.16 (18%) in RPBE. On average rev-vdW-DF2 put the 7 from the gas 0.56 eV (77%) too low, the 5 splittings on the surface 0.29 eV (31%) too low and the 3 recombinations 0.28 eV (22%) too high. In rev-vdW-DF2, 29 differences between them of over 0.2 eV (0.87 on average) were 58% off, and 86% had the right sign. So rev-vdW-DF2 missed our pass mark (0.2 eV and 25%, with differences under 50% off and 85% right in sign). RPBE met it. Trends between faces are barely tested. No measured case had a halogen, a precursor or a large ligand, or was on Mo or a silicide.", "A random 162 steps were searched again on PET-MAD alone, about three times as hard and from another seed. In rev-vdW-DF2 its top was over 0.1 eV lower (about 14% of a typical barrier) in 24, and that much higher in 11. Only 10 of the lower ones were converged saddles that lead to the products, and those were at most 0.5 eV lower.", "As a test of the program alone, VASP made r²SCAN+rVV10 single points on the same structures for 1099 steps of smaller fragments without spin. Its barriers differed from our DFT code's by a mean 0.004 eV (0.6% of their mean size), and by at most 0.03."], "outcome": "The top is a saddle that was converged on DFT's forces, with a negative curvature along its mode. DFT relaxations from its two sides gave the structures before and after it. Those could stop at 0.05 eV/Å, so either may be a shelf and no true minimum.", "top_above_the_reactants_eV": {"rev-vdW-DF2": 0.04, "r²SCAN+rVV10": 0.05, "optB88-vdW": 0.03, "RPBE": 0.08, "range": "0.05 eV, of values near zero (0.02 eV without RPBE)"}, "reaction_energy_eV": {"rev-vdW-DF2": -0.79, "r²SCAN+rVV10": -1.11, "optB88-vdW": -0.71, "RPBE": -0.81, "range": "0.40 eV, 47% of their mean size (0.40 eV without RPBE)", "signs": "agree"}, "rates": {"about": "By transition-state theory, at kT/h over the highest in free energy of the top and the two sides, with no tunnelling, diffusion or count of equivalent paths. Where two fragments meet, a constant is per site, and is to be multiplied by both coverages. The adsorbate's atoms vibrate harmonically on a rigid slab, with imaginary modes and those under 50 cm⁻¹ raised to that, which understates the entropy of what is loosely bound.", "°C": [200, 300, 400], "forward": {"rev-vdW-DF2_zero_point_change_to_the_top_eV": -0.01, "rev-vdW-DF2_prefactor_over_the_top_at_300_°C_per_s": "3.1e+12", "log10_rate_constant_per_s": {"rev-vdW-DF2": [12.2, 12.2, 12.3], "r²SCAN+rVV10": [12.0, 12.1, 12.2], "optB88-vdW": [12.3, 12.3, 12.4], "RPBE": [11.7, 11.8, 11.9], "range": [0.6, 0.5, 0.5], "range_without_RPBE": [0.3, 0.2, 0.2]}}, "backward": {"rev-vdW-DF2_zero_point_change_to_the_top_eV": -0.01, "rev-vdW-DF2_prefactor_over_the_top_at_300_°C_per_s": "3.9e+12", "log10_rate_constant_per_s": {"rev-vdW-DF2": [3.9, 5.4, 6.5], "r²SCAN+rVV10": [0.3, 2.5, 4.0], "optB88-vdW": [4.9, 6.2, 7.2], "RPBE": [3.2, 4.8, 6.0], "range": [4.6, 3.7, 3.2], "range_without_RPBE": [4.6, 3.7, 3.2]}}}, "in_rev-vdW-DF2": {"apart": {"SiI3*": "Si to 1 Ni; I to 1 Si", "I*": "I to 1 Si", "SiI2*": "I to 1 Si; Si to 1 Ni and 3 Si"}, "along_the_path": {"before": {"eV_against_the_top_on_the_structures_mesh": -0.04, "parting_Si2–I3_Å": 2.79, "bonded": "Si to 1 Ni; I to 1 Si"}, "top": {"eV_against_the_top_on_the_structures_mesh": 0.0, "parting_Si2–I3_Å": 3.2, "bonded": "Si to 1 Ni; I to 1 Si"}, "after": {"eV_against_the_top_on_the_structures_mesh": -0.44, "parting_Si2–I3_Å": 4.34, "bonded": "Si to 1 Ni and 1 Si; I to 1 Si (×2)"}}, "at_the_top": {"bonds_to_the_slab_Å": {"Si2–Ni(s)": [2.17], "I3–Si(s)": [2.58]}, "own_bonds_Å": {"I1–Si2": 2.48, "Si2–I4": 2.51}, "bader_charge_e": -0.23, "bader_charges_e": {"I1": -0.41, "Si2": 0.97, "I3": -0.4, "I4": -0.39}, "work_function_eV": {"clean": 4.92, "with_it": 4.92}, "d_band_centre_of_the_bonded_atoms_when_clean_eV": -2.02, "largest_move_of_a_slab_atom_Å": 0.1, "wavenumbers_cm-1": "48i 13 22 26 39 54 62 71 113 128 332 394", "structure_Å": "I1 0.00 0.00 3.48; Si2 0.87 1.71 1.90; I3 -0.83 4.35 2.52; I4 3.08 2.47 2.83; Ni(s) 0.43 1.86 -0.22; Si(s) -0.19 4.14 0.02"}}, "notes_on_the_results": {"doubts": ["SiI2* moves an atom of the slab by 0.88 Å, so it doesn't simply lie on the face as that was cut."]}, "run_times": ["a search for a fragment's poses with the learned potential PET-MAD (94 atoms): 1,070 s on 16 vCPUs (Intel Xeon).", "a search for a step's saddles with the learned potential PET-MAD (94 atoms): 1,901 s on 16 vCPUs (Intel Xeon).", "rev-vdW-DF2 search for a saddle and its ends in our DFT code, with the learned potential PET-MAD choosing the steps (94 atoms): 2,320 s on 16 vCPUs (Intel Xeon).", "rev-vdW-DF2 relaxation of a slab in our DFT code (90 atoms): 40 s on 16 vCPUs (AMD EPYC).", "rev-vdW-DF2 single point on a slab in our DFT code, with a search for lower electronic states, 3 runs (90 to 94 atoms): 27 to 563 s each on 16 vCPUs (AMD EPYC, Intel Xeon).", "r²SCAN+rVV10 single point on a slab in our DFT code, with a search for lower electronic states, 2 runs (90 to 94 atoms): 126 to 850 s each on 16 vCPUs (AMD EPYC, Intel Xeon).", "optB88-vdW single point on a slab in our DFT code, with a search for lower electronic states, 2 runs (90 to 94 atoms): 44 s each on 16 vCPUs (AMD EPYC).", "RPBE single point on a slab in our DFT code, with a search for lower electronic states, 2 runs (90 to 94 atoms): 29 to 90 s each on 16 vCPUs (AMD EPYC, Intel Xeon).", "searches for saddles and their ends with a learned potential, and not DFT (94 atoms): 28 s on one shared H100.", "rev-vdW-DF2 force constants of an adsorbate by finite differences in our DFT code (94 atoms): 559 s on 16 vCPUs (Intel Xeon)."]}